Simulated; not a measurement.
{"material": "amorphous Ge₆₉Nb₂₆Ti₅ oxide", "family": "optical oxide films and glasses", "design": {"base": "Ge", "second": "Nb", "second_percent": 26, "third": "Ti", "third_percent": 5, "fourth": null, "fourth_percent": 0}, "nominal_atomic_percent": {"Ge": 22.04, "Nb": 8.31, "O": 68.05, "Ti": 1.6}, "method": "One cell of this glass, which learned potentials quenched from the melt and DFT then relaxed. One cell's values scatter about the glass's. Springs kept the hot anions from pairing. So fast a quench leaves more disorder than a real glass has, and the composition may really crystallise or unmix. VASP then calculated the cells in r²SCAN+rVV10 at one k-point, without spin. A cell counts as relaxed if no force is over 0.15 eV/Å. A learned potential proposes how the ions follow a strain or a field, and directions in which it slides are pinned. That can leave one cell's modulus a fifth too high. The moduli are Voigt's averages, an upper bound. Neighbours are counted within 1.32 times the cation's usual distance to its three nearest anions, and their means are over the cations. The mean bond length averages each kind of bond's median. The formation energy is from the elements' crystals and molecules, whose runs had their own cutoff and k-meshes, with no correction. The electrons' responses are plain r²SCAN's. The spectrum is of independent electrons on a finer mesh, with the empty bands raised by HSE06's shift. Tauc's line is fitted where α is 30,000 to 200,000 per cm, and no gap is given where it ends well below the cells' lowest transitions. The index is at 633 nm, from ε∞ in a finite field, with that spectrum's dispersion.", "check_against_measurements": {"summary": "Against measurements on dense films and bulk glasses of oxides and oxynitrides, this method's mean error, and its root-mean-square error in a change, were: density 1% low and 5% (45 cases); Young's modulus 18% low and 21% (29 cases); index 1% high and 3% (34 cases); dielectric constant κ 3% low and 37% (76 cases); Tauc gap 13% low and 23% (31 cases, and 1 with no value). Over amorphous materials of all sorts, they were 1% high and 2% for 50 bond lengths, and 1% high and 13% for 53 coordination numbers. No formation energy or thermal conductivity was compared.", "properties": {"density": {"bar": "met", "least_change_taken_as_resolved": "12%"}, "Young's modulus": {"bar": "missed, with an error in a change of 21% (23% among films), against a bar of 11% and 64% for predicting no change", "least_change_taken_as_resolved": "26%"}, "refractive index": {"bar": "missed, with an error in a change of 4.1% among films, against a bar of 3.5% and 19% for predicting no change", "least_change_taken_as_resolved": "7%"}, "dielectric constant κ": {"bar": "missed, with an error in a change of 37% (45% among films), against a bar of 15% and 90% for predicting no change", "least_change_taken_as_resolved": "57%"}, "Tauc gap": {"bar": "missed, with an error in a change of 23%, against a bar of 9% and 39% for predicting no change", "least_change_taken_as_resolved": "26%"}, "mean bond length": {"bar": "missed, with an error in a change of 2.7% among films, against a bar of 2% and 22% for predicting no change", "least_change_taken_as_resolved": "4%"}, "mean coordination number": {"bar": "missed, with an error in a change of 13% (15% among films), against a bar of 10% and 69% for predicting no change", "least_change_taken_as_resolved": "17%"}}}, "atoms_in_the_cell": {"Ge": 22, "Nb": 8, "O": 66, "Ti": 1}, "density_g_per_cm3": 3.737, "youngs_modulus_gpa": 53.717, "mean_coordination": 4.548, "mean_bond_length_angstrom": 1.824, "formation_energy_ev_per_atom": -2.079, "bulk_modulus_gpa": 32.558, "shear_modulus_gpa": 21.925, "failures": [], "structure_from_the_learned_potential": {"cubic_cell_side_angstrom": 11.676, "positions_angstrom": {"Ge": [[10.468, 6.153, 1.518], [7.244, 9.671, 7.397], [1.798, 6.323, 0.88], [3.419, 2.766, 5.369], [7.957, 1.939, 4.739], [11.573, 0.358, 7.038], [0.556, 9.366, 8.878], [3.003, 1.949, 1.182], [8.154, 9.114, 1.928], [5.88, 1.332, 2.549], [4.156, 1.818, 9.964], [1.954, 4.242, 3.098], [5.898, 1.809, 7.023], [6.217, 7.03, 3.284], [1.844, 2.602, 7.99], [2.829, 8.27, 10.548], [5.602, 9.413, 0.149], [2.021, 8.659, 6.169], [7.439, 5.19, 1.103], [9.15, 10.948, 5.467], [5.063, 8.084, 5.871], [8.305, 1.998, 0.784]], "Nb": [[3.223, 5.077, 9.821], [9.016, 9.229, 10.086], [1.386, 0.139, 3.681], [6.973, 0.317, 9.918], [4.529, 9.853, 2.832], [6.093, 6.882, 10.383], [11.11, 8.989, 3.672], [10.633, 2.934, 3.044]], "O": [[3.407, 7.549, 6.117], [1.87, 4.071, 8.954], [9.855, 0.323, 6.689], [0.266, 1.88, 7.83], [6.676, 10.21, 10.708], [5.232, 0.618, 10.72], [5.172, 0.332, 6.408], [4.58, 8.543, 10.41], [9.274, 3.045, 4.321], [2.859, 5.222, 11.668], [10.324, 9.667, 5.258], [0.107, 6.266, 0.367], [6.604, 5.295, 11.246], [8.853, 6.227, 0.855], [9.52, 9.762, 2.791], [6.1, 7.719, 0.451], [7.199, 0.839, 1.519], [2.083, 3.202, 6.369], [2.403, 7.929, 0.563], [9.881, 1.912, 1.545], [6.897, 11.205, 8.198], [8.026, 1.727, 10.761], [7.763, 7.803, 3.044], [0.462, 10.339, 2.896], [8.69, 9.125, 8.151], [3.158, 1.537, 8.497], [6.357, 5.515, 2.45], [1.951, 5.915, 2.574], [8.807, 8.906, 0.31], [10.447, 4.51, 2.061], [7.618, 7.615, 9.782], [3.087, 1.097, 4.794], [4.786, 7.979, 2.843], [3.387, 3.886, 4.031], [6.552, 9.885, 1.767], [7.74, 3.526, 1.387], [5.212, 11.608, 3.397], [1.936, 3.268, 1.638], [2.957, 10.306, 3.745], [0.972, 8.445, 4.779], [0.967, 8.328, 7.529], [2.899, 10.191, 6.449], [10.805, 7.324, 2.78], [0.052, 1.366, 3.344], [2.374, 6.85, 9.647], [5.9, 8.53, 7.361], [8.645, 0.407, 4.222], [5.111, 9.581, 4.911], [7.644, 10.132, 5.768], [4.354, 3.563, 10.067], [5.956, 1.828, 8.758], [1.918, 9.618, 9.957], [7.531, 2.056, 6.422], [2.371, 0.641, 2.151], [0.462, 3.84, 3.903], [8.872, 11.031, 10.068], [4.668, 2.236, 1.685], [5.956, 6.839, 5.016], [10.848, 8.803, 9.818], [6.507, 2.329, 3.849], [4.183, 10.09, 0.986], [0.741, 0.009, 5.529], [2.821, 1.662, 11.176], [4.868, 3.036, 6.301], [4.83, 6.016, 9.24], [0.185, 10.953, 8.345]], "Ti": [[4.03, 11.137, 5.391]]}}, "structure_relaxed_by_dft": {"cubic_cell_side_angstrom": 11.525, "positions_angstrom": {"Ge": [[10.285, 6.1, 1.455], [7.352, 9.624, 7.287], [1.748, 6.325, 0.794], [3.378, 2.785, 5.24], [7.787, 1.975, 4.675], [11.297, 0.291, 6.793], [0.456, 9.317, 8.805], [2.911, 1.877, 1.083], [8.063, 9.055, 2.108], [5.785, 1.314, 2.506], [4.106, 1.738, 9.742], [1.915, 4.211, 2.982], [5.834, 1.894, 6.944], [6.121, 6.882, 3.326], [1.742, 2.56, 7.792], [2.795, 8.267, 10.358], [5.557, 9.293, 0.146], [2.126, 8.508, 6.279], [7.272, 5.109, 1.083], [9.011, 10.624, 4.876], [5.114, 7.979, 5.943], [8.224, 1.973, 0.739]], "Nb": [[3.152, 5.022, 9.629], [8.908, 9.134, 10.131], [1.36, 0.06, 3.62], [6.959, 0.327, 9.809], [4.444, 9.682, 2.805], [6.027, 6.801, 10.205], [11.183, 8.657, 3.866], [10.5, 2.886, 2.968]], "O": [[3.496, 7.398, 6.33], [1.78, 4.028, 8.775], [9.72, 0.321, 6.038], [0.172, 1.819, 7.583], [6.708, 9.996, 10.557], [5.158, 0.483, 10.515], [5.204, 0.383, 6.303], [4.552, 8.487, 10.219], [9.133, 3.034, 4.217], [2.808, 5.188, 11.488], [10.32, 9.35, 5.335], [0.051, 6.344, 0.296], [6.429, 5.179, 11.076], [8.663, 6.167, 0.821], [9.261, 9.795, 3.187], [5.98, 7.576, 0.452], [7.046, 0.814, 1.378], [2.007, 3.227, 6.197], [2.387, 7.934, 0.534], [9.795, 1.808, 1.482], [7.01, 11.199, 8.039], [7.914, 1.842, 10.545], [7.672, 7.651, 3.096], [0.415, 10.057, 2.915], [8.715, 9.09, 8.183], [3.083, 1.498, 8.265], [6.209, 5.389, 2.452], [1.853, 5.898, 2.494], [8.841, 8.874, 0.559], [10.385, 4.435, 1.916], [7.647, 7.489, 9.771], [3.059, 1.097, 4.708], [4.686, 7.811, 2.851], [3.38, 3.885, 3.88], [6.448, 9.738, 1.807], [7.682, 3.475, 1.421], [5.122, 11.441, 3.384], [1.828, 3.193, 1.548], [2.896, 10.132, 3.756], [1.204, 8.127, 4.803], [0.896, 8.244, 7.484], [2.963, 10.059, 6.489], [10.554, 7.216, 2.798], [0.002, 1.286, 3.384], [2.323, 6.823, 9.498], [5.976, 8.496, 7.39], [8.144, 0.413, 4.012], [5.062, 9.424, 4.889], [7.64, 9.789, 5.594], [4.223, 3.503, 9.948], [5.82, 1.861, 8.681], [1.913, 9.641, 9.75], [7.457, 2.215, 6.371], [2.281, 0.565, 2.055], [0.46, 3.784, 3.846], [8.806, 10.971, 10.107], [4.567, 2.178, 1.595], [5.922, 6.692, 5.066], [10.743, 8.695, 9.894], [6.314, 2.392, 3.79], [4.135, 9.993, 0.967], [0.852, 11.355, 5.478], [2.741, 1.537, 10.931], [4.777, 3.104, 6.235], [4.779, 5.943, 9.041], [11.348, 10.791, 8.193]], "Ti": [[4.027, 11.018, 5.357]]}}, "run_times": ["melt and quench on the learned potential PET-MAD-S 1.6 (with VASP's single points, to correct its pressure), 6 runs (97 to 100 atoms): 8,097 to 15,372 s each on 4 vCPUs (AMD EPYC).", "r²SCAN+rVV10 relaxation in VASP, 6 runs (97 to 100 atoms): 1,134 to 4,943 s each on 16 vCPUs (AMD EPYC, Intel Xeon).", "r²SCAN response to a field in VASP, 4 runs (97 to 100 atoms): 2,733 to 4,540 s each on 16 vCPUs (AMD EPYC).", "r²SCAN+rVV10 force constants in VASP, 4 runs (97 to 100 atoms): 1,445 to 2,541 s each on 16 vCPUs (AMD EPYC).", "r²SCAN+rVV10 elastic constants in VASP, 6 runs (97 to 100 atoms): 2,150 to 4,508 s each on 16 vCPUs (AMD EPYC).", "HSE06 levels in VASP, 4 runs (97 to 100 atoms): 334 to 437 s each on 16 vCPUs (AMD EPYC).", "r²SCAN optical spectrum in VASP, 4 runs (97 to 100 atoms): 1,069 to 1,325 s each on 16 vCPUs (AMD EPYC).", "r²SCAN response to a field in VASP (again, by damped steps, as the Born charges had missed their sum rule), 2 runs (97 to 100 atoms): 5,067 to 5,975 s each on 16 vCPUs (AMD EPYC)."]}